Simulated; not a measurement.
{"formula": "Si", "space_group": "I-43m", "property": "spin–orbit splittings at the band edges", "method": {"name": "r²SCAN with spin–orbit coupling", "program": "dft", "known_error": "In our tests on 11 semiconductors with no atom heavier than tellurium, r²SCAN's split-off energies were typically 5% under the measured ones (in Carrier and Wei, arXiv:cond-mat/0403409), while its gaps are usually too narrow, and its spin splittings have had only one test against measurement (Sakano et al., arXiv:1205.3005)."}, "notes": ["The bands, and so the gap, were made self-consistent with spin–orbit coupling, with no atom moved.", "Coordinates of k are in the reciprocal axes of the conventional cell.", "The remaining notes are on the crystal's structure and ground state.", "The gap in r²SCAN is typically 20 to 30% too narrow, by our tests."], "caution": "The crystal's structure or ground state is in some doubt; see the notes after the results.", "structure": {"cell": {"a": 10.061}, "sites": [["Si", "2a", 0, 0, 0], ["Si", "8c", 0.1357, 0.1357, 0.1357], ["Si", "12d", 0.25, 0.5, 0], ["Si", "24g", 0.0847, 0.0847, 0.3567]], "relaxed_in": "r²SCAN", "starting_structure": "a calculated one from the Alexandria database"}, "values": {"r²SCAN_gap_without_the_coupling_eV": 1.5, "r²SCAN_gap_with_the_coupling_eV": 1.49, "valence_top_at": "N", "conduction_bottom_at": "near k = (0.73, 0, 0)", "valence_spin_splitting_meV": 0, "valence_spin_splitting_coefficient_α_eV_Å": "under 0.05", "conduction_spin_splitting_meV": 0}, "measured": ["Measured on Si (diamond-type): band gap 1.1 eV (indirect).", "Measured on Si (phase not stated): band gap 1.17 eV (minimum gap).", "Measured on Si (Fd-3m): band gap 1.17 eV (indirect)."], "ground_state": {"method": "r²SCAN", "program": "dft", "energy_above_hull_meV_per_atom": 108, "magnetic_order": "none"}, "notes_on_the_results": {"notes": ["Without the coupling, neither edge is a threefold level that lies clear of the other bands, so no split-off energy is given.", "Spins at the valence edge: the band's two branches lie within 1 meV of each other. Near N they have no splitting that is linear in k, or one with a coefficient under 0.05 eV Å. The fit gives about 0.019, which is too small to be resolved here.", "Spins at the conduction edge: the band's two branches lie within 1 meV of each other. The edge lies 0.169 Å⁻¹ from H, where time reversal makes them meet, and 99 meV lower than the band there. That is more than the splitting, so the edge has been moved by something else, and no linear coefficient describes it.", "The remaining notes are on the crystal's structure and ground state.", "Another structure of this formula, a measured one (COD 4104917) in space group Fd-3m, lies 108 meV per atom below the crystal."]}, "run_times": {"this_property": ["r²SCAN+SOC single point with band energies (23 atoms, 3×3×3 k-mesh, with a search for the band edges over many further k-points): 40 s on 16 vCPUs (AMD EPYC)."]}}